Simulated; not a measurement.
{"formula": "NbV4Mn5", "space_group": "P4/mmm", "property": "magnetic ground state among collinear orders", "method": {"name": "r²SCAN", "program": "dft", "known_error": "On metals of V to Ni other than oxides and halides in our tests, it told rightly whether a magnet has a net moment or is an antiferromagnet in 82 of 96, made strong magnets' net moments 14% too large on average, and gave moments to 13 of 22 that have no magnetic order. Its competing phases and elements may have used any of our builds. Put on one zero, their energies agreed within 0.13 meV per atom in nine of ten, but about one magnetic run in fifty ended in another state."}, "notes": ["The moments are spins alone, and a site's is that within a sphere whose radius is about 0.4 of its atom's shortest bond.", "A label such as V1 counts that element's sites, in the structure's order.", "Plain r²SCAN's moments in the antiferromagnetic metals that we tested were about right where the measured ones are large, but 1 to 2 μB too high where those are about 2 μB or less. Plain r²SCAN also gives moments, small or large, to many metals that have no magnetic order.", "r²SCAN's large moments on V made several metals' volumes over 5% too large in our tests."], "caution": "Some of these results are doubtful; see the notes after them.", "structure": {"cell": {"a": 2.957, "c": 15.725}, "sites": [["Nb", "1a", 0, 0, 0], ["V", "2g", 0, 0, 0.213], ["V", "2g", 0, 0, 0.4046], ["Mn", "1d", 0.5, 0.5, 0.5], ["Mn", "2h", 0.5, 0.5, 0.1213], ["Mn", "2h", 0.5, 0.5, 0.3099]], "relaxed_in": "r²SCAN", "starting_structure": "a calculated one from the Alexandria database"}, "values": {"magnetic_order": "antiferromagnetic", "kind_of_order_is_decided_in_this_method": true, "net_moment_μB_per_formula_unit": 0.0, "site_moments_μB": {"V1": [1.97, -1.97], "V2": [1.96, -1.96], "Mn1": [2.6, -2.6], "Mn2": [2.97, -2.97], "Mn3": [2.66, -2.66]}, "list_of_orders": [{"order": "the ground state's order (spins opposed in all of the Mn2–V1 pairs at 2.52 Å, all of the Mn3–V2 pairs at 2.56 Å, all of the Mn3–V1 pairs at 2.60 Å, none of the Mn2–Mn3 pairs at 2.94 Å, none of the Mn1–Mn3 pairs at 2.97 Å and all of the Mn2–Mn2 pairs at 3.79 Å)", "energy_meV_per_magnetic_atom": -17.9}, {"order": "Mn opposed to V (spins opposed in all of the Mn2–V1 pairs at 2.52 Å, all of the Mn3–V2 pairs at 2.56 Å, all of the Mn3–V1 pairs at 2.60 Å, none of the Mn2–Mn3 pairs at 2.94 Å, none of the Mn1–Mn3 pairs at 2.97 Å and none of the Mn2–Mn2 pairs at 3.79 Å)", "energy_meV_per_magnetic_atom": 0}, {"order": "spins opposed in all of the Mn2–V1 pairs at 2.52 Å, all of the Mn3–V2 pairs at 2.56 Å, all of the Mn3–V1 pairs at 2.60 Å, none of the Mn2–Mn3 pairs at 2.94 Å, half of the Mn1–Mn3 pairs at 2.97 Å and all of the Mn2–Mn2 pairs at 3.79 Å (1.9 μB on only 3/4 of the V)", "energy_meV_per_magnetic_atom": 56}]}, "ground_state": {"method": "r²SCAN", "program": "dft", "energy_above_hull_meV_per_atom": 8}, "notes_on_the_results": {"notes": ["By their coarse meshes of k-points, the list's energies can be several meV off.", "Spins are opposed in all of the Mn2–V1 pairs at 2.54 Å and in all of the Mn3–V2 pairs at 2.57 Å. The spins form alternating (001) layers, 1.4 to 3.8 Å apart.", "This is the lowest state found from 89 collinear starts. The list's distances and energies, per V or Mn atom, are from rougher runs with fewer k-points, on the structure relaxed from parallel spins. With the two compared states relaxed and with the full k-points, this state lies 18.7 meV per V or Mn atom below the state that parallel spins led to. Some spins of a parallel start turned over by themselves, so there is no relaxed parallel state to compare with. The list leaves out further states, from +64 up."]}}